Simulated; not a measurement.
{"formula": "Au4SnSb3", "space_group": "Pm-3m", "property": "plasma frequency and Fermi velocity", "method": {"name": "r²SCAN", "program": "The DFT code and BoltzTraP2 26.3.1", "known_error": "In our tests on 28 metals, its plasma frequencies missed the measured ones by 13% in the median and were mostly too high, most of all in the magnets Fe and FeSn, at 1.7 and 2.6 times the measured."}, "notes": ["BoltzTraP2 interpolated the bands from 728 irreducible k-points. The sums over the Fermi surface are at 300 K, without spin–orbit coupling. The plasma frequency is Drude's, unscreened. All electrons are taken to have one mean free path λ, which isn't calculated. Correlations that make electrons heavier are left out."], "structure": {"cell": {"a": 5.699}, "sites": [["Au", "1a", 0, 0, 0], ["Au", "3c", 0, 0.5, 0.5], ["Sn", "1b", 0.5, 0.5, 0.5], ["Sb", "3d", 0.5, 0, 0]], "relaxed_in": "r²SCAN", "starting_structure": "a calculated one from the Alexandria database"}, "values": {"plasma_frequency_eV": 9.11, "rms_fermi_velocity_1e5_m_per_s": 13.2, "resistivity_times_mean_free_path_1e-16_ohm_m2": 8.1}, "ground_state": {"method": "r²SCAN", "program": "dft", "energy_above_hull_meV_per_atom": 25, "magnetic_order": "none"}, "notes_on_the_results": {"notes": ["On their own k-mesh, these sums have 0.42 states per eV and atom at the Fermi level."]}, "run_times": {"this_property": ["r²SCAN single point with band energies, 3 runs (8 atoms, 256 k-points): from 10 s (bands at 28 k-points) to 25 s (bands at 140 k-points) on 4 vCPUs (AMD EPYC), summing to 46 s.", "r²SCAN single point with band energies, 6 runs (8 atoms, 256 k-points): from 9 s (bands at 280 k-points) to 22 s (bands at 320 k-points) on 16 vCPUs (AMD EPYC), summing to 1.7 min.", "BoltzTraP2, band interpolation and Boltzmann transport, 5 runs (8 atoms, 8 bands): from 16 s (28 irreducible k-points) to 23 s (728 irreducible k-points) on 4 vCPUs (Intel Xeon), summing to 98 s.", "Together these used 36 vCPU-minutes."]}}